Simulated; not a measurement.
{"formula": "PdCrSnO6", "space_group": "P4_2nm", "property": "Bader charges", "method": {"name": "r²SCAN, with Bader's analysis of the density", "program": "our DFT code", "known_error": "In our tests on over 100 crystals, our DFT code's and VASP's mean charges of an element differed by 0.01 e in the median, and by about 0.3 e at most, in perchlorates, where our DFT code's match a calculation with all the electrons."}, "notes": ["A Bader charge is not an oxidation state: in a salt it's usually smaller, and in an alloy it also counts how the atoms share the space.", "Our own script averages the atoms' charges, and gives any maximum of the density on a bond between two like atoms of a non-metal or metalloid to those atoms.", "The values leave out spin–orbit coupling.", "The remaining notes are on the crystal's structure and ground state.", "r²SCAN can choose the wrong magnetic order, or give one to a crystal that really has none."], "caution": "The crystal's structure or ground state is in some doubt; see the notes after the results.", "structure": {"cell": {"a": 4.562, "c": 9.26}, "sites": [["Pd", "2a", 0, 0, 0], ["Cr", "2a", 0, 0, 0.3348], ["Sn", "2a", 0, 0, 0.6662], ["O", "4c", 0.185, 0.185, 0.1728], ["O", "4c", 0.1931, 0.1931, 0.4927], ["O", "4c", 0.2049, 0.2049, 0.8359]], "relaxed_in": "r²SCAN", "starting_structure": "a calculated one from the Alexandria database"}, "values": {"mean_charges_e": {"Pd": 1.59, "Cr": 2.11, "Sn": 2.62, "O": -1.05}, "mean_basin_volumes_Å3": {"Pd": 10.9, "Cr": 6.9, "Sn": 9.7, "O": 11.5}}, "ground_state": {"method": "r²SCAN", "program": "our DFT code", "energy_above_hull_meV_per_atom": 69, "magnetic_order": "antiferromagnetic"}, "notes_on_the_results": {"notes": ["The remaining notes are on the crystal's structure and ground state.", "Without a U, the gap in r²SCAN of a compound with moments on an open d shell can be several times too narrow."]}, "run_times": {"this_property": ["Our DFT code, r²SCAN single point with Bader charges (36 atoms, 100 k-points, spin-polarised): 41 s on 16 vCPUs (AMD EPYC)."]}}